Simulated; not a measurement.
{"formula": "BaPu2Cl8", "space_group": "Cm", "property": "orbital make-up of the electronic states", "method": {"name": "r²SCAN+U (U = 1 eV on Pu), with Löwdin's projections of the states", "program": "dft", "known_error": "We haven't tested it with a U on an f shell, and without a U another choice of orbitals often changes a share by 10 to 60% of itself, and typically moves a centre by 0.1 eV, or by 0.3 for an early metal's d and 0.7 for a metal's p."}, "notes": ["The DFT code projects the states on free atoms' orbitals, made orthogonal by Löwdin's method, and our own script averages over energy, so counts and shares are approximate.", "A shell's centre is the mean energy of the middle 80% of its filled states, over all its element's atoms, and its marks are the means around their 10% and 90% points. Its count includes its share of the bonds, so a formally empty shell has one too.", "Energies are from the valence-band top, and states are counted down to −12 eV, or −17 for Ba 5p, Pu 6d and Cl 3p. A shell may have gaps between its marks, so its centre is a mean and needn't be a level. Weight in a distant band can pull a mark far out, and the centre too.", "The U lowers the filled states of the shell that it acts on and raises the empty ones, so these figures depend on its size.", "In reality the 5f states of Pu are much changed by spin–orbit coupling and by correlation, which are left out, so their figures are only a rough guide.", "The shares of the highest filled and the lowest empty state are means over any states that are degenerate with them. Those within 0.3 eV can differ, since a flatter band nearby can outweigh that state.", "The rest of the states lies in shells that aren't named, such as most elements' outer s, or in no orbital, as between the atoms. Most metals' empty p shells aren't projected on, so their neighbours' counts and shares take in part of that weight.", "The empty d shell of Ba is projected on for the shares, and not for the counts.", "The d shells of Ba and Pu are wide enough to take in part of the neighbours' states, so their weight in the filled states can be too high.", "These states are calculated without spin–orbit coupling, which would split Ba 5p.", "The remaining notes are on the crystal's structure and ground state.", "With spin–orbit coupling a gap in r²SCAN+U is usually too narrow, so it needn't be nearer the real one than the gap without.", "r²SCAN+U can choose the wrong magnetic order, or give one to a crystal that really has none."], "caution": "The crystal's structure or ground state is in some doubt; see the notes after the results.", "values": {"filled_shells": {"Ba 5p": {"electrons_per_atom": 6.0, "centre_eV": -12.36, "lower_mark_eV": -12.5, "upper_mark_eV": -12.3}, "Pu 6d": {"electrons_per_atom": 1.8, "centre_eV": null, "lower_mark_eV": null, "upper_mark_eV": -2.4}, "Pu 5f": {"electrons_per_atom": 5.2, "centre_eV": -0.8, "lower_mark_eV": -2.3, "upper_mark_eV": -0.1}, "Cl 3p": {"electrons_per_atom": 5.5, "centre_eV": -2.76, "lower_mark_eV": -4.1, "upper_mark_eV": -1.5}}, "shares_within_0.3_eV_of_the_valence_band_top_percent": {"Pu 5f": 89, "Cl 3p": 9, "Pu 6d": 1, "the rest": 1}, "shares_within_0.3_eV_of_the_conduction_band_bottom_percent": {"Pu 5f": 93, "Cl 3p": 4, "Pu 6d": 1, "the rest": 1}, "shares_of_the_highest_filled_state_percent": {"Pu 5f": 87, "Cl 3p": 12, "the rest": 1}, "shares_of_the_lowest_empty_state_percent": {"Pu 5f": 95, "Cl 3p": 2, "Pu 6d": 2, "the rest": 1}, "other_spins_edge_below_the_valence_band_top_eV": 1.22, "other_spins_edge_above_the_conduction_band_bottom_eV": 1.64, "top_and_bottom_have_opposite_spins": false}, "structure": {"cell": {"a": 8.649, "b": 12.674, "c": 5.429, "beta": 102.84}, "sites": [["Ba", "2a", 0, 0, 0], ["Pu", "4b", 0.0028, 0.3202, 0.5519], ["Cl", "2a", 0.3806, 0, 0.2609], ["Cl", "2a", 0.6176, 0, 0.8532], ["Cl", "4b", 0.0043, 0.2492, 0.0581], ["Cl", "4b", 0.1936, 0.1347, 0.6409], ["Cl", "4b", 0.3104, 0.3675, 0.4742]], "relaxed_in": "r²SCAN+U (U = 1 eV on Pu)", "starting_structure": "a calculated one from the Alexandria database"}, "ground_state": {"method": "r²SCAN+U", "program": "dft", "energy_above_hull_meV_per_atom": 16, "magnetic_order": "ferromagnetic", "kind_of_order_is_decided_in_this_method": false}, "notes_on_the_results": {"notes": ["Part of Pu 6d lies far down, among the s bands, which pull its lower mark down to −14.9 eV, and can pull its centre too, which comes out at −6.20 eV, so neither is given as a value.", "The highest energy at which Ba 5p holds most of the states is −12.27 eV, and the next band begins 7.40 eV above that.", "The remaining notes are on the crystal's structure and ground state.", "The crystal's relaxation began in space group C2/m with 11 atoms in the primitive cell, and didn't keep that symmetry.", "The ground state's moments on plutonium are the spins alone, without the orbital moments that spin–orbit coupling brings. The real moments on plutonium, and their order, may be quite different, or they may vanish.", "The magnetic order is undecided, since the lowest states are too close to rank with confidence.", "The gap depends on the order: in r²SCAN+U and on the same k-points, another state, with opposed spins and no net moment, has a gap that is 0.06 eV wider.", "The electrons with a U may settle in several states, and this is the lowest that a search found in this cell. An order of f orbitals can distort a crystal far more here than it really does."]}, "run_times": {"this_property": ["r²SCAN+U single point with density of states, 2 runs (11 atoms, 80 k-points, 704-point k-mesh for the density of states, spin-polarised): 2.3 to 3.6 min each on 16 vCPUs (Intel Xeon).", "Of these, the runs added for the analysis of the shells (methods run: r²SCAN+U) used 37 vCPU-minutes.", "Of these, the runs added for the analysis of the band edges (methods run: r²SCAN+U) used 57 vCPU-minutes.", "A calculation may also rest on runs that weren't added for it."]}}